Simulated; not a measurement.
{"formula": "Cs2AgAsBr6", "space_group": "Fm-3m", "property": "spin–orbit splittings at the band edges", "method": {"name": "r²SCAN with spin–orbit coupling", "program": "dft", "known_error": "In our tests on 11 semiconductors with no atom heavier than tellurium, r²SCAN's split-off energies were typically 5% under the measured ones (in Carrier and Wei, arXiv:cond-mat/0403409), while its gaps are usually too narrow, and its spin splittings have had only one test against measurement (Sakano et al., arXiv:1205.3005)."}, "notes": ["The bands, and so the gap, were made self-consistent with spin–orbit coupling, with no atom moved.", "The crystal has an inversion, which with time reversal keeps every level twofold, so no band's spins are split.", "The remaining notes are on the crystal's structure and ground state.", "r²SCAN+rVV10 puts Cu's and Ag's filled d levels too high, so such a compound's gap is typically 1 to 2 eV too narrow, and can close."], "structure": {"cell": {"a": 10.862}, "sites": [["Cs", "8c", 0.25, 0.25, 0.25], ["Ag", "4a", 0, 0, 0], ["As", "4b", 0.5, 0.5, 0.5], ["Br", "24e", 0.2558, 0, 0]], "relaxed_in": "r²SCAN+rVV10", "starting_structure": "a calculated one from the Materials Project"}, "values": {"r²SCAN_gap_without_the_coupling_eV": 0.93, "r²SCAN_gap_with_the_coupling_eV": 0.91, "valence_top_at": "X", "conduction_bottom_at": "L", "valence_spin_splitting_meV": 0, "valence_spin_splitting_coefficient_α_eV_Å": 0, "conduction_spin_splitting_meV": 0, "conduction_spin_splitting_coefficient_α_eV_Å": 0}, "ground_state": {"method": "r²SCAN+rVV10", "program": "dft", "energy_above_hull_meV_per_atom": 1, "magnetic_order": "none"}, "notes_on_the_results": {"notes": ["Without the coupling, neither edge is a threefold level that lies clear of the other bands, so no split-off energy is given."]}, "run_times": {"this_property": ["r²SCAN single point, 2 runs (10 atoms): 5 s (3×3×3 k-mesh) and 7 s (5×5×5 k-mesh) on 4 vCPUs (Intel Xeon).", "r²SCAN single point with band energies, 2 runs (10 atoms, 3×3×3 k-mesh): 9 s (bands at 17 k-points) and 12 s (bands at 22 k-points) on 4 vCPUs.", "r²SCAN+SOC single point with band energies (10 atoms, 3×3×3 k-mesh, with a search for the band edges over many further k-points): 8 s on 16 vCPUs (AMD EPYC).", "Together these used 4.3 vCPU-minutes."]}}